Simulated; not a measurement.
{"formula": "ZnAlB", "space_group": "P3m1", "property": "relaxed structure and formation energy", "method": {"name": "r²SCAN", "program": "dft", "known_error": "On alloys and other crystals with few anions or none in our tests, it missed measured formation enthalpies by 0.05 eV per atom and volumes by 1.5% on average. Its competing phases and elements may have used any of our builds. Put on one zero, their energies agreed within 0.13 meV per atom in nine of ten, but about one magnetic run in fifty ended in another state."}, "notes": ["The hull is built from a list of measured and predicted phases of these elements, in the same method. Most of those were relaxed by a learned potential and then loosely by DFT, which in a few left the potential's cell as it was.", "The states at the Fermi level are averaged over about 0.1 eV.", "A label such as Zn1 counts that element's sites, in the structure's order.", "The formation energy is relative to hcp Zn, fcc Al and α-rhombohedral B."], "values": {"formation_energy_eV_per_atom": 0.036, "energy_above_hull_meV_per_atom": 68, "cohesive_energy_eV_per_atom": 3.72, "band_gap_eV": 0.0, "states_at_fermi_level_per_eV_per_atom": 0.18, "unenhanced_sommerfeld_coefficient_mJ_per_K2_per_mol_of_atoms": 0.44, "density_g_per_cm3": 4.63, "volume_Å3_per_atom": 12.34, "magnetic_order": "none", "dimensions_of_bonding": 3, "is_polar": true, "nearest_neighbours_Å": {"B–B": 1.74, "Al–B": 2.07, "Zn–Zn": 2.62}, "neighbours": {"Zn1": "9 Zn (3 at 2.62 and 6 at 2.99 Å) and 3 Al at 2.66 Å [cuboctahedron]", "Zn2": "9 Zn (3 at 2.62 and 6 at 2.99 Å) and 3 Al at 2.69 Å [anticuboctahedron]", "Al1": "6 B (3 at 2.23 and 3 at 2.38 Å) and 3 Zn at 2.69 Å", "Al2": "4 B (1 at 2.07 and 3 at 2.53 Å) and 3 Zn at 2.66 Å [AlB₄, all to one side, with angles of 43 and 73°]", "B1": "3 B at 1.74 Å and 6 Al (3 at 2.38 and 3 at 2.53 Å)", "B2": "3 B at 1.74 Å and 4 Al (1 at 2.07 and 3 at 2.23 Å)"}, "shortest_distances_of_other_pairs_Å": {"Al–Al": 2.99}, "lowest_mixture_of_other_formulas": [{"formula": "Al23B50", "space_group": "P-1", "share_of_atoms": 0.487, "formation_energy_eV_per_atom": -0.065, "structure_is_from": "the Materials Project"}, {"formula": "Zn", "share_of_atoms": 0.333}, {"formula": "Al", "share_of_atoms": 0.18}], "energy_above_that_mixture_meV_per_atom": 68}, "structure": {"cell": {"a": 2.993, "c": 9.545}, "sites": [["Zn", "1a", 0, 0, 0], ["Zn", "1b", "1/3", "2/3", 0.2064], ["Al", "1a", 0, 0, 0.4228], ["Al", "1c", "2/3", "1/3", 0.7882], ["B", "1b", "1/3", "2/3", 0.5945], ["B", "1c", "2/3", "1/3", 0.5711]], "relaxed_in": "r²SCAN", "before_relaxation": {"source": "a calculated one from the Alexandria database", "space_group": "Cm", "cell": {"a": 5.182, "b": 3.014, "c": 9.759, "beta": 90.83}, "sites": [["Zn", "2a", 0, 0, 0], ["Zn", "2a", 0.3349, 0, 0.2096], ["Al", "2a", 0.3375, 0, 0.7836], ["Al", "2a", 0.6704, 0, 0.4234], ["B", "2a", 0.0017, 0, 0.6149], ["B", "2a", 0.6683, 0, 0.638]]}}, "notes_on_the_results": {"notes": ["DFT reaches this structure both by itself and after a learned potential has taken the relaxation's first steps. No distortion of lower symmetry was looked for, except any that an order of spins or orbitals brings, so the crystal may be unstable against one.", "The crystal's relaxation began in space group Cm with 6 atoms in the primitive cell, and ended within 0.03 Å of the higher symmetry of space group P3m1.", "Another structure of this formula, one built by analogy with a form of BeAlB, in space group F-43m, lies 47 meV per atom above the crystal.", "No lower state came from starting with parallel spins."]}, "run_times": {"relaxation_and_ground_state": ["The learned potential PET-MAD, first guess at the structure, which DFT may not use (6 atoms): 13 s on 4 vCPUs (AMD EPYC).", "r²SCAN single point, 5 runs (6 atoms): from 10 s (480 k-points, light settings) to 25 s (480 k-points, spin-polarised, light settings) on 4 vCPUs (Intel Xeon), summing to 84 s.", "r²SCAN relaxation, 2 runs (6 atoms): 12 s (512 k-points, 9 steps) and 32 s (1,200 k-points, 7 steps) on 16 vCPUs (Intel Xeon).", "r²SCAN relaxation (6 atoms, 192 k-points, 5 steps): 13 s on 4 vCPUs (Intel Xeon).", "r²SCAN single point with band energies (6 atoms, 600 k-points, bands at 726 k-points): 7 s on 16 vCPUs (AMD EPYC).", "Together these used 21 vCPU-minutes."]}}